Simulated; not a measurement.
{"formula": "MgZr3N", "space_group": "Pmmm", "property": "plasma frequency and Fermi velocity", "method": {"name": "r²SCAN", "program": "The DFT code and BoltzTraP2 26.3.1", "known_error": "In our tests on 28 metals, its plasma frequencies missed the measured ones by 13% in the median and were mostly too high, most of all in the magnets Fe and FeSn, at 1.7 and 2.6 times the measured."}, "notes": ["BoltzTraP2 interpolated the bands from 360 irreducible k-points. The sums over the Fermi surface are at 300 K, without spin–orbit coupling. The plasma frequency is Drude's, unscreened. All electrons are taken to have one mean free path λ, which isn't calculated. Correlations that make electrons heavier are left out."], "caution": "The crystal's structure or ground state is in some doubt; see the notes after the results.", "structure": {"cell": {"a": 3.329, "b": 4.424, "c": 6.493}, "sites": [["Mg", "1a", 0, 0, 0], ["Zr", "1c", 0, 0, 0.5], ["Zr", "2t", 0.5, 0.5, 0.2665], ["N", "1g", 0, 0.5, 0.5]], "relaxed_in": "r²SCAN", "starting_structure": "a calculated one from the Alexandria database"}, "values": {"plasma_frequency_eV": 3.24, "rms_fermi_velocity_1e5_m_per_s": 3.99, "resistivity_times_mean_free_path_1e-16_ohm_m2": 20.0, "lowest_plasma_frequency_eV": 2.43, "highest_plasma_frequency_eV": 4.08, "resistivity_times_mean_free_path_along_best_axis_1e-16_ohm_m2": 13.3, "resistivity_times_mean_free_path_along_worst_axis_1e-16_ohm_m2": 34.1}, "ground_state": {"method": "r²SCAN", "program": "dft", "energy_above_hull_meV_per_atom": 50, "magnetic_order": "none"}, "notes_on_the_results": {"notes": ["The plasma frequency is 4.08 eV along a, 3.01 along b and 2.43 along c, with a root mean square of 3.24. On their own k-mesh, these sums have 0.48 states per eV and atom at the Fermi level.", "The resistivity times λ is 13.3 × 10⁻¹⁶ Ω m² along a, 21.9 along b and 34.1 along c, with a harmonic mean of 20.0.", "The remaining notes are on the crystal's structure and ground state.", "Another structure of this formula, one built by analogy with a form of Zr₃ZnN, in space group Cmcm, lies 16 meV per atom below the crystal."]}, "run_times": {"this_property": ["r²SCAN single point with band energies, 3 runs (5 atoms, 480 k-points): from 11 s (bands at 140 k-points) to 15 s (bands at 320 k-points) on 4 vCPUs (AMD EPYC), summing to 40 s.", "BoltzTraP2, band interpolation and Boltzmann transport, 2 runs (5 atoms, 5 bands): 3 s (140 irreducible k-points) and 5 s (360 irreducible k-points) on 4 vCPUs (AMD EPYC).", "Together these used 3.2 vCPU-minutes."]}}